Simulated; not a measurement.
{"formula": "FrDyCdSe3", "space_group": "Cmcm", "property": "refractive index and optical absorption", "method": {"name": "r²SCAN+rVV10 by independent particles, moved to HSE06's gap, without excitons, local fields, phonons or spin–orbit coupling", "program": "our DFT code", "known_error": "We have no test with 4f electrons held in the core, and in our tests on 54 other crystals with direct gaps over 1.2 eV, it missed the refractive index measured below the gap by 3% on average."}, "notes": ["The 4f electrons of Dy are held in the core, so every transition from or to them is missing, and the real crystal can absorb light below these onsets.", "The onsets share the error of HSE06's gap. In our tests on six semiconductors with 4f electrons in the core, HSE06's gap was narrower than the measured one, mostly an edge of absorption, by 0.35 eV on average and by up to 0.6.", "The remaining notes are on the crystal's structure and ground state.", "Nearly all the compounds of Fr from which the hull is built are copies of like elements' compounds, so a missing competing phase is likelier than usual.", "Dy is calculated as trivalent, with its 4f electrons held in the core, so their moment and levels are left out. Its PAW file is pslibrary's, regenerated with an added f projector that was set by agreement with VASP.", "The gap in r²SCAN+rVV10 is usually too narrow, but the 4f levels that are left out, above all Pr's and Tb's, can really lie inside a wide gap, and make the real one narrower still.", "With spin–orbit coupling a gap in r²SCAN+rVV10 is usually too narrow, so it needn't be nearer the real one than the gap without.", "The ground state's values with spin–orbit coupling are our DFT code's without it, plus the changes that VASP finds in r²SCAN, since our DFT code can't add it with our PAW files that hold 4f electrons in the core."], "caution": "Some of these results are doubtful; see the notes after them.", "structure": {"cell": {"a": 4.243, "b": 16.15, "c": 11.078}, "sites": [["Fr", "4c", 0, 0.2574, 0.25], ["Dy", "4a", 0, 0, 0], ["Cd", "4c", 0, 0.5431, 0.25], ["Se", "4c", 0, 0.9428, 0.25], ["Se", "8f", 0, 0.3817, 0.5432]], "relaxed_in": "r²SCAN+rVV10", "starting_structure": "a guess, made by putting other elements into another crystal's structure, with its cell estimated from like compounds, by learned potentials and a fit to DFT's volumes"}, "values": {"refractive_index_at_long_wavelengths": 2.33, "electronic_permittivity": 5.42, "refractive_index_at_589_nm": 2.47, "refractive_index_at_589_nm_by_polarisation": {"along a": 2.5, "along b": 2.38, "along c": 2.54}, "birefringence_at_long_wavelengths": 0.119, "birefringence_at_589_nm": 0.156, "abbe_number": 11, "onset_of_direct_absorption_at_1_per_μm_eV": 3.07, "onset_above_band_gap_eV": 0.11, "onset_of_direct_absorption_at_10_per_μm_eV": 3.58, "direct_absorption_at_589_nm_per_μm": 0, "efficiency_of_an_ideal_solar_cell_0.5_μm_thick_by_direct_absorption_percent": 3.9}, "ground_state": {"method": "r²SCAN+rVV10", "program": "our DFT code", "energy_above_hull_meV_per_atom": 0, "magnetic_order_without_4f_moments": "none"}, "notes_on_the_results": {"notes": ["Every transition is moved up by 0.44 eV, which makes the least direct gap 2.96 eV, as in HSE06. That is also its band gap.", "The transition across r²SCAN+rVV10's least direct gap, at Γ, is allowed: its Kane energy 2|p|²/m is 1.78 eV, as a mean over polarisations (5.3 along a, 0.00 along b and 0.00 along c). Another strong transition lies only 0.10 eV higher, and isn't counted.", "Some polarisation reaches 1 per μm at 3.02 eV, and at 3.11 eV all of them do, a spread of 0.09 eV. By axis, it is first reached at 3.02 eV along a, 3.11 eV along b and 3.05 eV along c.", "Up to 10 eV, the mean ε₂, smoothed by 0.1 eV, has peaks of 8.7 at 4.6 eV and 8.1 at 5.2 eV.", "Sunlight (AM1.5G) offers 2.1 mA/cm² above the band gap of 2.96 eV, of which a film 500 nm thick on a mirror, with no reflection at its front, absorbs 1.6. With only the radiative loss of a perfect absorber with that gap, a film's efficiency would be 3.9%.", "Spin–orbit coupling, which is left out, narrows the least direct gap by an estimated 0.13 eV, and may move the onsets by as much.", "The remaining notes are on the crystal's structure and ground state.", "The ground state's band edges weren't searched for again with spin–orbit coupling, so its gap with that may be too wide."]}, "run_times": {"this_property": ["Our DFT code, HSE06 single point with band energies (12 atoms, 24 k-points, bands at 3 k-points): 95 s on 32 vCPUs (AMD EPYC).", "Our DFT code, r²SCAN+rVV10 single point with independent-particle optics, 2 runs (12 atoms, 81 k-points): 72 s (1 k-point for the optics, 38 empty bands) and 21 min (77 empty bands, k·p interpolation between the k-points) on 4 vCPUs (Intel Xeon).", "Together these used 2.3 vCPU-hours."]}}